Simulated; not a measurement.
{"material": "amorphous N₄₉Si₄₆B₅ at 2.811 g/cm³", "nominal_atomic_percent": {"B": 5.0, "N": 49.0, "Si": 46.0}, "how_its_cells_were_made": "Learned potentials (NEPs) cooled 6 melts of about 100 atoms (starting temperature 4300 to 4900 K) at 9.5 to 42 K/ps, at the stated density. Of several coolings of each, the amorphous one of lowest energy was annealed by the learned potential PET-MAD. The amorphous ones were 3 from NEP89 and 3 from the NEP fitted to PBEsol. VASP, in r²SCAN+rVV10 without spin, then relaxed each glass's atoms at 0 K. Springs hindered gas molecules from forming while it was hot. The density is an input. So fast a quench leaves far more dangling bonds than a real film has, and the composition may really crystallise or unmix.", "cell": "Number 2 of 6. One cell's values scatter about the glass's.", "atoms_in_the_cell": {"B": 5, "N": 49, "Si": 46}, "structure": {"method": "A learned potential's quench, last relaxed in r²SCAN+rVV10 by our DFT code.", "cubic_cell_side_angstrom": 10.628, "positions_angstrom": {"B": [[9.65, 9.08, 9.39], [1.89, 8.66, 2.87], [1.58, 6.34, 5.17], [4.59, 9.85, 8.86], [2.2, 3.97, 5.5]], "N": [[4.04, 2.98, 10.23], [8.78, 5.67, 8.49], [0.83, 2.91, 8.86], [5.4, 5.48, 4.99], [3.23, 0.79, 3.17], [0.95, 0.53, 7.63], [4.75, 7.35, 1.3], [4.1, 6.6, 7.54], [8.59, 0.39, 7.67], [4.48, 2.8, 4.91], [4.75, 0.65, 0.71], [2.93, 5.3, 0.72], [0.34, 1.02, 3.32], [0.36, 6.19, 4.39], [8.47, 3.68, 0.83], [1.92, 1.5, 0.68], [5.72, 4.62, 0.57], [7.59, 0.1, 0.8], [0.29, 5.07, 1.76], [7.89, 4.5, 5.91], [6.82, 6.68, 7.05], [2.09, 9.1, 4.27], [1.39, 9.59, 1.88], [4.12, 3.62, 2.64], [3.48, 0.22, 9.0], [6.72, 2.21, 10.0], [8.33, 8.59, 8.76], [6.28, 6.83, 9.53], [7.09, 8.67, 2.53], [6.86, 3.88, 3.29], [2.41, 8.83, 7.24], [5.99, 10.23, 9.08], [9.54, 3.35, 3.58], [1.99, 3.45, 6.79], [1.98, 7.3, 2.3], [10.5, 8.22, 10.29], [1.77, 3.09, 4.35], [6.22, 0.66, 3.21], [9.82, 7.67, 2.34], [8.16, 6.64, 4.36], [2.62, 7.59, 9.87], [10.25, 2.22, 6.05], [2.64, 5.41, 5.33], [6.09, 4.4, 8.32], [3.27, 0.6, 6.11], [8.51, 2.98, 8.18], [9.71, 1.57, 10.33], [7.34, 6.19, 1.65], [7.72, 1.94, 5.34]], "Si": [[0.47, 6.46, 2.69], [8.13, 7.31, 2.73], [4.69, 1.74, 6.35], [5.26, 4.04, 3.97], [8.41, 2.65, 9.96], [9.67, 6.84, 5.35], [8.07, 3.43, 4.49], [7.75, 7.04, 8.54], [0.9, 7.0, 9.63], [3.27, 2.56, 3.71], [6.89, 9.28, 5.78], [4.78, 0.16, 2.34], [10.0, 3.6, 1.82], [1.6, 4.41, 8.3], [3.44, 1.33, 10.39], [0.85, 2.22, 7.29], [0.6, 2.58, 10.58], [1.54, 8.29, 5.79], [1.6, 0.63, 2.18], [4.04, 4.09, 0.99], [10.38, 5.99, 7.71], [5.63, 3.46, 9.69], [2.52, 10.55, 7.54], [7.03, 5.94, 5.48], [7.81, 4.42, 7.67], [6.26, 0.63, 10.47], [3.31, 10.24, 4.7], [5.31, 8.48, 2.56], [4.85, 8.45, 4.85], [9.88, 9.13, 5.59], [7.2, 4.46, 1.66], [9.2, 0.01, 0.11], [3.49, 8.06, 8.4], [5.59, 6.05, 8.13], [8.69, 1.87, 6.82], [4.05, 6.35, 5.76], [6.03, 6.45, 0.54], [7.56, 10.36, 2.5], [9.72, 10.39, 3.52], [6.49, 0.76, 4.97], [10.46, 8.93, 1.24], [7.33, 9.81, 8.0], [1.24, 4.97, 0.25], [0.16, 2.43, 4.37], [3.06, 7.0, 0.88], [10.16, 10.15, 7.74]]}}, "density": {"method": "It's an input.", "g_per_cm3": 2.81}, "pressure": {"method": "The static pressure at that density, in r²SCAN+rVV10 by our DFT code.", "known_error": "It was within 1.5 GPa of VASP's in 19 films. It depends on the quench, and isn't a prediction of a deposited film's stress.", "gpa": -4.2}, "thermal_conductivity": {"method": "Calculated by the harmonic theory of Allen and Feldman, in r²SCAN+rVV10 without spin, by our plane-wave PAW DFT code. That relaxed the cell's atoms again at its volume, to 0.003 eV/Å, and found its force constants by perturbation theory, at 500 eV and the k-point (¼, ¼, ¼). They were interpolated to 4×4×4 wavevectors. The long-ranged forces of the Born charges are left out in this cell, where the filled and empty levels at that k-point, which may be a defect's, lie within 0.5 eV, and the levels there are smeared by 0.05 eV. A mode's diffusivity sums its couplings to the others by the heat flux, and we gave that sum's delta function a Gaussian's standard deviation of 1.7 meV, which is four spacings of the lower half of the modes. The modes have Bose–Einstein statistics, and the structure is frozen at every temperature. Anharmonicity, the long free paths of sound waves, any electrons' heat and a film's interfaces are left out.", "known_error": "It failed its check, and can read far too low. For 17 films of silicon nitride, silicon and carbon at room temperature, it gave a median 0.7 of the measured value, and 0.4 to 1.0 for eight in ten. It told them apart no better than one constant does. Hydrogenated silicon came out at a third of the measured value, and a bulk diamond-like carbon at under a tenth. Three carbon films read 0.8 to 1.5 at room temperature, and 0.4 to 0.9 at 100 K.", "cautions": ["Some of these results are doubtful; see the notes after them."], "at_300_k_w_per_m_k": 1.23, "along_x_y_and_z_at_300_k_w_per_m_k": [1.26, 1.15, 1.29], "by_temperature_w_per_m_k": {"100 K": 0.505, "150 K": 0.789, "200 K": 0.991, "250 K": 1.13, "300 K": 1.23, "400 K": 1.36, "500 K": 1.43, "600 K": 1.47}, "notes_on_the_results": {"cautions": ["In this cell, halving or doubling the Gaussian changes the value at 100 K by 21%."]}}, "run_times": ["r²SCAN+rVV10 relaxation, perturbation theory and Allen–Feldman sums in our DFT code (100 atoms): 473 s on 16 vCPUs (AMD EPYC)."]}